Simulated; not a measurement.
{"formula": "Cs3UNp2S6", "space_group": "C2/m", "property": "Bader charges", "method": {"name": "r²SCAN+rVV10, with Bader's analysis of the density", "program": "our DFT code", "known_error": "In our tests on over 100 crystals, our DFT code's and VASP's mean charges of an element differed by 0.01 e in the median, and by about 0.3 e at most, in perchlorates, where our DFT code's match a calculation with all the electrons."}, "notes": ["A Bader charge is not an oxidation state: in a salt it's usually smaller, and in an alloy it also counts how the atoms share the space.", "Our own script averages the atoms' charges, and gives any maximum of the density on a bond between two like atoms of a non-metal or metalloid to those atoms.", "Electrons between the atoms, as in an electride, count as an atom's unless the density has a maximum there.", "The values leave out spin–orbit coupling.", "The remaining notes are on the crystal's structure and ground state.", "A partly filled 5f shell has several states in r²SCAN, and a calculation can end in one that is up to 0.1 eV per atom above the lowest, with another gap and another ranking of the magnetic orders.", "The ground state's moments on uranium and neptunium are the spins alone, without the orbital moments that spin–orbit coupling brings. The real moments on uranium and neptunium, and their order, may be quite different, or they may vanish.", "r²SCAN puts the filled 5f levels of uranium and neptunium too high and the empty ones too low, which can close a gap, and then makes its magnetic order unreliable.", "r²SCAN+rVV10 can give a metal moments that are too large, or that the real one lacks, and can choose the wrong order."], "caution": "The crystal's structure or ground state is in some doubt; see the notes after the results.", "values": {"mean_charges_e": {"Cs": 0.77, "U": 1.95, "Np": 1.87, "S": -1.33}, "mean_basin_volumes_Å3": {"Cs": 36.2, "U": 21.7, "Np": 21.6, "S": 31.6}}, "structure": {"cell": {"a": 7.224, "b": 12.52, "c": 8.38, "beta": 106.67}, "sites": [["Cs", "2a", 0, 0, 0], ["Cs", "4g", 0, 0.3329, 0], ["U", "2d", 0, 0.5, 0.5], ["Np", "4h", 0, 0.1666, 0.5], ["S", "4i", 0.2302, 0, 0.6852], ["S", "8j", 0.2278, 0.3336, 0.6859]], "relaxed_in": "r²SCAN+rVV10", "starting_structure": "a calculated one from the Alexandria database"}, "ground_state": {"method": "r²SCAN+rVV10", "program": "our DFT code", "energy_above_hull_meV_per_atom": 0, "magnetic_order": "ferromagnetic", "kind_of_order_is_decided_in_this_method": false}, "notes_on_the_results": {"notes": ["The remaining notes are on the crystal's structure and ground state.", "The magnetic order is undecided, since an order that lay near or below parallel spins in rougher runs has no final run on this structure.", "The ground state's bands, in r²SCAN+rVV10, touch or overlap only slightly, and that functional can close a real gap.", "Spin–orbit coupling takes the ground state's density of states at the Fermi level from 0.13 to 0.18 per eV per atom."]}, "run_times": {"this_property": ["Our DFT code, r²SCAN+rVV10 single point with Bader charges, with its SCF unconverged (24 atoms, 144 k-points, spin-polarised): 32 min on 16 vCPUs (Intel Xeon).", "Our DFT code, r²SCAN+rVV10 single point with Bader charges (24 atoms, 144 k-points, spin-polarised): 74 min on 32 vCPUs (Intel Xeon).", "Together these used 48 vCPU-hours."]}}